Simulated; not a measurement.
{"formula": "RbNaNpBr6", "space_group": "P-31c", "property": "Mössbauer parameters", "of": {"nucleus": "237Np"}, "method": {"name": "r²SCAN", "program": "dft", "known_error": "In our tests its isomer shifts missed 6 measured ones by 6 mm/s on average, of a range of 92."}, "notes": ["The parameters are for atoms at rest. They are calculated with harder PAW data than usual. Velocities are for the γ ray of 59.54 keV. They are calculated without the U, on the structure and in the magnetic order that r²SCAN+U gave. The coupling is eQVzz, for the ground level's tabulated quadrupole moment Q of +3886 mb (Stone, IAEA, INDC(NDS)-0833, 2021).", "The isomer shift is against NpAl₂, from the density at the nucleus by a straight line that is fitted to the measured shifts of 6 sites. So few sites, of which only one is in a metal, make the known error itself unsure. The one of Np(VI) was missed by 16 mm/s when it was left out of the fit. We haven't compared this nucleus's calculated couplings with measured ones.", "Spin–orbit coupling is left out, which can move the gradients at and beside Np. In our tests it moved some heavy elements' by next to nothing, and Bi's in Bi₂Se₃ by over half.", "The gradients are those of the magnetic state, whose order, uneven filling of the orbitals or slight distortion can give a site a gradient or an asymmetry that the structure's symmetry forbids.", "The remaining notes are on the crystal's structure and ground state.", "The ground state's moments on neptunium are the spins alone, without the orbital moments that spin–orbit coupling brings. The real moments on neptunium, and their order, may be quite different, or they may vanish.", "With spin–orbit coupling a gap in r²SCAN+U is usually too narrow, so it needn't be nearer the real one than the gap without.", "r²SCAN+U can choose the wrong magnetic order, or give one to a crystal that really has none."], "caution": "The crystal's structure or ground state is in some doubt; see the notes after the results.", "values": {"sites": {"Np": {"isomer_shift_mm_per_s": -2, "quadrupole_coupling_mm_per_s": null}}}, "structure": {"cell": {"a": 7.468, "c": 14.816}, "sites": [["Rb", "2b", 0, 0, 0], ["Na", "2c", "1/3", "2/3", 0.25], ["Np", "2d", "2/3", "1/3", 0.25], ["Br", "12i", 0.0192, 0.3753, 0.6414]], "relaxed_in": "r²SCAN+U (U = 1 eV on Np)", "starting_structure": "a calculated one from the Alexandria database"}, "ground_state": {"method": "r²SCAN+U", "program": "dft", "energy_above_hull_meV_per_atom": 6, "magnetic_order": "ferromagnetic", "kind_of_order_is_decided_in_this_method": false}, "notes_on_the_results": {"notes": ["At Np the calculation gives a quadrupole coupling eQVzz of −2.44 mm/s, from Vzz = −1.24 along c and η = 0, with Vzz in 10²¹ V/m².", "No quadrupole coupling is given as a value, since the f shell may be partly filled, and this calculation can't be relied on for which of its orbitals are filled.", "No hyperfine field is given, since at Np it usually comes mostly from the 5f electrons' orbital moment, which needs spin–orbit coupling.", "The remaining notes are on the crystal's structure and ground state.", "The magnetic order is undecided, since the lowest states are too close to rank with confidence. The spins lie 7.5 Å or more apart and hardly couple, so they would be paramagnetic at all but the lowest temperatures.", "The gap depends on the order: in r²SCAN+U and on the same k-points, another state, with opposed spins and no net moment, has a gap that is 0.08 eV wider.", "The electrons with a U may settle in several states, and this is the lowest that a search found in this cell."]}, "run_times": {"this_property": ["r²SCAN single point (18 atoms, 18 k-points, spin-polarised): 71 s on 4 vCPUs (Intel Xeon).", "r²SCAN single point (18 atoms, 75 k-points, spin-polarised): 18 s on 16 vCPUs (AMD EPYC).", "r²SCAN single point with electric field gradients (18 atoms, 75 k-points, spin-polarised, 800 eV cutoff): 45 s on 16 vCPUs (AMD EPYC).", "Together these used 22 vCPU-minutes."]}}